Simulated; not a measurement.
{"formula": "Y2Zn6Ge3", "space_group": "P-62m", "property": "electric field gradients and quadrupole couplings", "method": {"name": "r²SCAN", "program": "dft", "known_error": "In our tests on 74 crystals, 83 quadrupole couplings of various elements lay typically 10% from the measured ones, and within 25% four times in five, though small ones can be far off."}, "notes": ["The gradients are for atoms at rest. Vzz is the tensor's principal value of largest size. A coupling is the size of eQVzz/h, for the isotope's tabulated quadrupole moment Q (Stone, IAEA, INDC(NDS)-0833, 2021). A site's number counts its element's sites in the structure's order."], "caution": "Some of these results are doubtful; see the notes after them.", "values": {"sites": {"Y": {"Vzz_1e21_V_per_m2": -2.78, "asymmetry": 0.0}, "Zn1": {"Vzz_1e21_V_per_m2": -2.87, "asymmetry": 0.04, "Vzz_axis": "at right angles to c", "isotope": "67Zn", "quadrupole_coupling_size_MHz": 8.48, "highest_NQR_line_MHz": 2.54}, "Zn2": {"Vzz_1e21_V_per_m2": -1.57, "asymmetry": 0.27, "Vzz_axis": "at right angles to c", "isotope": "67Zn", "quadrupole_coupling_size_MHz": 4.63, "highest_NQR_line_MHz": 1.37}, "Ge": {"Vzz_1e21_V_per_m2": 3.46, "asymmetry": 0.39, "isotope": "73Ge", "quadrupole_coupling_size_MHz": 16.4, "highest_NQR_line_MHz": 2.7}}}, "structure": {"cell": {"a": 7.529, "c": 3.988}, "sites": [["Y", "2c", "1/3", "2/3", 0], ["Zn", "3f", 0.1901, 0, 0], ["Zn", "3g", 0.7142, 0, 0.5], ["Ge", "3g", 0.3869, 0, 0.5]], "relaxed_in": "r²SCAN", "starting_structure": "a calculated one from the Alexandria database"}, "ground_state": {"method": "r²SCAN", "program": "dft", "energy_above_hull_meV_per_atom": 12, "magnetic_order": "none"}, "notes_on_the_results": {"notes": ["At Y and Ge, a coarser mesh of k-points may change the gradient by up to a quarter, or by 0.04 × 10²¹ V/m² where it is small."]}, "run_times": {"this_property": ["r²SCAN single point with electric field gradients (11 atoms, 1,296 k-points): 18 s on 16 vCPUs (AMD EPYC).", "r²SCAN single point with electric field gradients (11 atoms, 637 k-points): 35 s on 4 vCPUs (AMD EPYC).", "Together these used 7.1 vCPU-minutes."]}}